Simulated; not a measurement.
{"formula": "K3YF6", "space_group": "P2_1/c", "property": "the electronic and static permittivities, Born charges and optical vibrations at Γ", "method": {"name": "the dielectric response, starting from the crystal as relaxed in HSEsol", "program": "our DFT code", "run_in": "HSEsol", "as_run": ["Our DFT code calculated the response to a field and the vibrations at Γ by perturbation theory in HSEsol, for the relaxed crystal. The force constants come from a coarser k-mesh than usual, and are corrected by the change that r²SCAN shows between the two."], "by_quantity": ["birefringence: HSEsol, of the electrons alone, at long wavelengths; in size", "refractive index: HSEsol, of the electrons alone, at long wavelengths"], "in_general": "Perturbation theory gives the electronic permittivity and, except in most magnets, the Born charges. Where it can't take the ground state's functional, another stands in. Harmonic vibrations give the ions' part. Against measurements, r²SCAN's electronic permittivity was typically 5% off (HSE06's 2%), at worst 31% high or 66% low, and the top frequency 3%. Across 120 crystals, r²SCAN's static permittivity was typically 4% off below 20, and 21% above. Our DFT code gives the electrons' response and force constants. A repeat uses VASP. Our own scripts take slopes where runs give only forces or Berry phases, impose symmetry and sum rules, find the modes, and apply Gonze and Lee's formulas."}, "notes": ["Our DFT code calculated the response to a field and the vibrations at Γ by perturbation theory in HSEsol, for the relaxed crystal. The force constants come from a coarser k-mesh than usual, and are corrected by the change that r²SCAN shows between the two."], "caution": "Some of these results are doubtful; see the notes after them.", "values": {"electronic_permittivity": 1.91, "static_permittivity": null, "refractive_index": 1.384, "birefringence": 0.007, "lowest_optical_vibration_at_Γ_in_cm⁻¹": 36, "highest_vibration_at_Γ_without_the_longitudinal_shift_in_cm⁻¹": 472, "highest_vibration_at_Γ_with_the_longitudinal_shift_in_cm⁻¹": 478}, "structure": {"cell": {"a": 6.259, "b": 6.514, "c": 10.795, "beta": 124.24}, "sites": [["K", "2a", 0, 0, 0], ["K", "4e", 0.2226, 0.0536, 0.7424], ["Y", "2d", 0.5, 0, 0.5], ["F", "4e", 0.1715, 0.1787, 0.4498], ["F", "4e", 0.2502, 0.7335, 0.4223], ["F", "4e", 0.3972, 0.0645, 0.2766]], "relaxed_in": "HSEsol", "starting_structure": "a calculated one from the Materials Project"}, "notes_on_the_results": {"notes": ["Electronic permittivity ε∞, with the ions held: 1.92 along b, and from 1.90 to 1.92 in the plane of a and c, with a mean of 1.91. Well below the gap and above the vibrations, the mean gives a refractive index of 1.384, and the birefringence is 0.007.", "Born charges in e, as means over directions: K1 +1.19, K2 +1.16, Y +3.35, F1 −1.14 (principal values −1.62, −0.92 and −0.89), F2 −1.14 (principal values −1.65, −0.91 and −0.86), F3 −1.14 (principal values −1.59, −0.98 and −0.84).", "The static permittivity is too unsure to count as a result. It rests on a polar vibration so soft, at 37 cm⁻¹, that a small error in the forces would change it by more than a fifth. As calculated, the static permittivity would be 7.83 along b, and from 6.57 to 21.6 in the plane of a and c, with a mean of 12.0. The lowest vibration that adds 0.1 or more is at 36 cm⁻¹ (kinetic energy 56% F, 27% Y and 18% K). The polar vibrations' mean frequency, weighted by what each adds and taken over inverse squares, is only roughly 46 cm⁻¹.", "Optical vibrations at Γ, without the longitudinal shift, run from 36 to 472 cm⁻¹, and number 57. The lowest one's kinetic energy is 56% F, 27% Y and 18% K, and the highest one's 100% F. With the field that a long polar wave brings, the highest frequency in any direction is 478 cm⁻¹, and that vibration's kinetic energy is 70% F and 27% Y."], "on_the_method": {"caveats": ["The static permittivity is too unsure to count as a result. It rests on a polar vibration so soft, at 37 cm⁻¹, that a small error in the forces would change it by more than a fifth."]}}, "run_times": {"this_calculation": ["Our DFT code, HSEsol DFPT Γ-point phonons with their ground state (20 atoms, 12 k-points): 39 min on 16 vCPUs (AMD EPYC).", "Our DFT code, r²SCAN DFPT Γ-point phonons with their ground state, 2 runs (20 atoms): 25 s (24 k-points) and 51 s (12 k-points) on 16 vCPUs.", "Our DFT code, HSEsol single point (20 atoms, 8 k-points): 34 s on 16 vCPUs (Intel Xeon).", "Our DFT code, HSEsol DFPT permittivity and Born charges with their ground state (20 atoms, 8 k-points): 3.5 min on 16 vCPUs (AMD EPYC).", "Together these used 12 vCPU-hours."]}}